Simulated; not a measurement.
{"formula": "Ag2GeO3", "space_group": "P2_12_12_1", "property": "effective masses", "method": {"name": "r²SCAN without spin–orbit coupling or phonons, as the bare bands' conductivity masses, averaged over each edge's carriers at 300 K", "program": "The DFT code and BoltzTraP2 26.3.1"}, "notes": ["A carrier's mass is the harmonic mean over directions.", "The distance to the next band is the least at one k-point, among the states within 0.1 eV of the edge.", "Coordinates of k are in the reciprocal axes of the conventional cell.", "The remaining notes are on the crystal's structure and ground state.", "r²SCAN puts Cu's and Ag's filled d levels too high, so such a compound's gap is typically 0.8 to 1.5 eV too narrow, and can close."], "caution": "Some of these results are doubtful; see the notes after them.", "structure": {"cell": {"a": 4.655, "b": 6.989, "c": 10.562}, "sites": [["Ag", "4a", 0.0176, 0.1038, 0.2732], ["Ag", "4a", 0.0906, 0.129, 0.6245], ["Ge", "4a", 0.0195, 0.6319, 0.5646], ["O", "4a", 0.1507, 0.9154, 0.9592], ["O", "4a", 0.1947, 0.6435, 0.7108], ["O", "4a", 0.2277, 0.3279, 0.9404]], "relaxed_in": "r²SCAN", "starting_structure": "a calculated one from the Materials Project"}, "values": {"electron_mass_mₑ": 0.51, "electron_masses_by_direction_mₑ": {"along c": 0.36, "along a": 0.52, "along b": 0.81}, "electron_density_of_states_mass_mₑ": 0.57, "effective_density_of_conduction_states_at_300_K_per_cm3": 1.1e+19, "conduction_bottom_at": "Γ", "distance_to_the_next_conduction_band_eV": 1.77, "hole_mass_mₑ": 1.7, "hole_masses_by_direction_mₑ": {"along b": 1.3, "along a": 1.5, "along c": 3.1}, "hole_density_of_states_mass_mₑ": 2.5, "effective_density_of_valence_states_at_300_K_per_cm3": 9.8e+19, "valence_top_at": "near k = (0, 0.24, 0)", "distance_to_the_next_valence_band_eV": 0.03}, "ground_state": {"method": "r²SCAN", "program": "dft", "energy_above_hull_meV_per_atom": 15, "magnetic_order": "none"}, "notes_on_the_results": {"notes": ["The gap of these bands, 0.43 eV, is well under HSE06's with spin–orbit coupling, 1.30, so their edges may be other states than the real ones, or have other shapes."], "on_the_method": {"known_error": "These bands' gap is far from HSE06's, which our tests don't cover, and a light band's mass can then be off by a factor of two or more."}}, "run_times": {"this_property": ["r²SCAN single point with band energies, 6 runs (24 atoms, 105 k-points): from 21 s (bands at 40 k-points) to 2.3 min (bands at 166 k-points) on 16 vCPUs, summing to 7.5 min.", "r²SCAN single point with band energies (24 atoms, 105 k-points, bands at 1 k-point): 33 s on 4 vCPUs (AMD EPYC).", "BoltzTraP2, band interpolation and Boltzmann transport (24 atoms, 5 bands, 520 irreducible k-points): 14 s on 4 vCPUs (AMD EPYC).", "Together these used 2.1 vCPU-hours."]}}